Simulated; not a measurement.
{"formula": "CsAgCoCl4", "space_group": "P2_1/m", "property": "effective masses", "method": {"name": "r²SCAN+U+rVV10 without spin–orbit coupling or phonons, as the bare bands' conductivity masses, averaged over each edge's carriers at 300 K", "program": "The DFT code and BoltzTraP2 26.3.1"}, "notes": ["A carrier's mass is the harmonic mean over directions.", "The distance to the next band is the least at one k-point, among the states within 0.1 eV of the edge.", "The masses are averaged over magnetic domains.", "The moments are held in their order, which a real crystal may have lost at 300 K. Another order, even of nearly the same energy, can halve or double a heavy mass.", "Values are capped at 50 mₑ. A heavier mass is only rough, and the interpolation's noise can make it far too light.", "These masses can depend strongly on the U, and with the same U two codes differed by a quarter in one of our tests. Real carriers in such a crystal may hop as small polarons, which are left out.", "The remaining notes are on the crystal's structure and ground state.", "In our tests on five chlorides and bromides, the gap in r²SCAN with a U was up to 1.5 eV too narrow.", "r²SCAN+U+rVV10 can choose the wrong magnetic order, or give one to a crystal that really has none."], "caution": "Some of these results are doubtful; see the notes after them.", "values": {"electron_mass_mₑ": 9.2, "electron_masses_by_direction_mₑ": {"at 20° from the normal to the ab plane": 5.1, "along b": 9.7, "at 20° from a": 40}, "electron_density_of_states_mass_mₑ": 9.2, "effective_density_of_conduction_states_at_300_K_per_cm3": 7e+20, "distance_to_the_next_conduction_band_of_its_spin_eV": 0.02, "hole_mass_mₑ": 4.0, "hole_masses_by_direction_mₑ": {"along a": 1.6, "along b": 10, "normal to the ab plane": "over 50"}, "hole_density_of_states_mass_mₑ": 8.3, "effective_density_of_valence_states_at_300_K_per_cm3": 6e+20, "distance_to_the_next_valence_band_of_its_spin_eV": 0.0}, "structure": {"cell": {"a": 5.992, "b": 7.109, "c": 9.255, "beta": 106.09}, "sites": [["Cs", "2e", 0.2335, 0.25, 0.4076], ["Ag", "2e", 0.6325, 0.25, 0.9831], ["Co", "2e", 0.1389, 0.25, 0.8069], ["Cl", "2e", 0.0727, 0.25, 0.0345], ["Cl", "2e", 0.8139, 0.25, 0.6121], ["Cl", "4f", 0.3665, -0.0012, 0.784]], "relaxed_in": "r²SCAN+U+rVV10 (U = 2.3 eV on Co)", "starting_structure": "a calculated one from the Alexandria database"}, "ground_state": {"method": "r²SCAN+U+rVV10", "program": "dft", "energy_above_hull_meV_per_atom": 42, "magnetic_order": "antiferromagnetic"}, "notes_on_the_results": {"notes": ["Holes: 1.58 mₑ along a, 10.1 along b and 110 normal to the ab plane, with a harmonic mean of 4.04. Their density-of-states mass, with all bands and valleys, is 8.27 mₑ. At the edge's own wavevector, the next band of its spin lies 0.12 eV lower. Among the states within 0.1 eV of the edge, that vertical distance falls to zero.", "The magnetic cell is twice as large as the crystal's primitive cell. That folds the bands, so the next band can be the same one, brought from another wavevector."], "on_the_method": {"known_error": "We have no test on magnets or on bands as narrow as its electrons' and holes', whose masses depend strongly on the functional and the U, and whose real carriers often hop as small polarons."}}, "run_times": {"this_property": ["r²SCAN+U+rVV10 single point with band energies, 10 runs (28 atoms, 60 k-points, spin-polarised): from 67 s (bands at 2 k-points) to 8.9 min (bands at 160 k-points) on 16 vCPUs, summing to 41 min.", "BoltzTraP2, band interpolation and Boltzmann transport (28 atoms, 26 bands, 559 irreducible k-points): 9 s on 4 vCPUs (Intel Xeon).", "Together these used 11 vCPU-hours."]}}